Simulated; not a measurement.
{"formula": "PtCuAl", "space_group": "C2/m", "property": "relaxed structure and formation energy", "method": {"name": "r²SCAN", "program": "our DFT code", "known_error": "On alloys and other crystals with few anions or none in our tests, it missed measured formation enthalpies by 0.05 eV per atom and volumes by 1.5% on average. Its competing phases and elements may have used any of our builds. Put on one zero, their energies agreed within 0.13 meV per atom in nine of ten, but about one magnetic run in fifty ended in another state."}, "notes": ["A learned potential took the relaxation's first steps, and DFT finished it. No distortion of lower symmetry was looked for, except any that an order of spins or orbitals brings, so the crystal may be unstable against one.", "The values with spin–orbit coupling rest on a further run, with no atom moved. All the others leave it out. In our tests on six compounds, our DFT code and VASP differed by 0.01 eV per atom on average in the coupling's effect on the formation energy.", "The hull is built from a list of measured and predicted phases of these elements, in the same method. Most of those were relaxed by a learned potential and then loosely by DFT, which in a few left the potential's cell as it was.", "In our tests the cohesive energies of 22 transition metals missed by 0.4 eV per atom on average, and a compound carries its elements' errors in proportion.", "The states at the Fermi level are averaged over about 0.1 eV.", "A label such as Cu1 counts that element's sites, in the structure's order.", "The formation energy is relative to fcc Pt, fcc Cu and fcc Al.", "Our list of phases has no other structure of this formula, so none was compared."], "structure": {"cell": {"a": 8.147, "b": 3.907, "c": 5.261, "beta": 103.59}, "sites": [["Pt", "4i", 0.33, 0, 0.2002], ["Cu", "2a", 0, 0, 0], ["Cu", "2c", 0, 0, 0.5], ["Al", "4i", 0.342, 0, 0.6932]], "relaxed_in": "r²SCAN", "before_relaxation": {"source": "a calculated one from the Alexandria database", "space_group": "C2/m", "cell": {"a": 8.222, "b": 3.953, "c": 5.301, "beta": 103.43}, "sites": [["Pt", "4i", 0.3299, 0, 0.2021], ["Cu", "2a", 0, 0, 0], ["Cu", "2c", 0, 0, 0.5], ["Al", "4i", 0.3422, 0, 0.6948]]}}, "values": {"formation_energy_eV_per_atom": -0.684, "energy_above_hull_meV_per_atom": 56, "cohesive_energy_eV_per_atom": 5.07, "band_gap_eV": 0.0, "states_at_fermi_level_per_eV_per_atom": 0.34, "unenhanced_sommerfeld_coefficient_mJ_per_K2_per_mol_of_atoms": 0.79, "density_g_per_cm3": 11.65, "volume_Å3_per_atom": 13.57, "magnetic_order": "none", "formation_energy_with_spin_orbit_eV_per_atom": -0.666, "band_gap_with_spin_orbit_eV": 0.0, "states_at_fermi_level_with_spin_orbit_per_eV_per_atom": 0.35, "dimensions_of_bonding": 3, "is_polar": false, "nearest_neighbours_Å": {"Pt–Al": 2.54, "Cu–Cu": 2.63}, "neighbours": {"Pt": "5 Al at 2.54 to 2.69 Å, 5 Cu (1 at 2.65, 2 at 2.68 and 2 at 2.74 Å) and 2 Pt at 2.94 Å [cuboctahedron]", "Cu1": "2 Cu at 2.63 Å, 6 Pt (2 at 2.65 and 4 at 2.74 Å) and 4 Al at 2.67 Å [cuboctahedron]", "Cu2": "2 Cu at 2.63 Å, 6 Al (4 at 2.67 and 2 at 2.73 Å) and 4 Pt at 2.68 Å [cuboctahedron]", "Al": "5 Pt at 2.54 to 2.69 Å, 5 Cu (4 at 2.67 and 1 at 2.73 Å) and 2 Al at 2.96 Å [cuboctahedron]"}, "lowest_mixture_of_other_formulas": [{"formula": "PtAl", "space_group": "P2_13", "share_of_atoms": 0.667, "formation_energy_eV_per_atom": -1.11, "structure_is_from": "the Materials Project"}, {"formula": "Cu", "share_of_atoms": 0.333}], "energy_above_that_mixture_meV_per_atom": 56}, "notes_on_the_results": {"notes": ["No lower state came from starting with parallel spins."]}, "run_times": {"relaxation_and_ground_state": ["The learned potential PET-MAD, first guess at the structure, which DFT may not use (6 atoms): 15 s on 4 vCPUs (Intel Xeon).", "Our DFT code, r²SCAN single point, 5 runs (6 atoms): from 7 s (450 k-points, light settings) to 16 s (450 k-points, spin-polarised, light settings) on 4 vCPUs (AMD EPYC), summing to 59 s.", "Our DFT code, r²SCAN relaxation, 2 runs (6 atoms): 9 s (480 k-points, 6 steps) and 19 s (1,200 k-points, 8 steps) on 16 vCPUs (AMD EPYC).", "Our DFT code, r²SCAN single point with band energies (6 atoms, 576 k-points, bands at 787 k-points): 9 s on 16 vCPUs (AMD EPYC).", "Our DFT code, r²SCAN single point with density of states (6 atoms, 240 k-points, 1,920-point k-mesh for the density of states): 8 s on 16 vCPUs (AMD EPYC).", "Our DFT code, r²SCAN+SOC single point with density of states (6 atoms, 240 k-points, 1,920-point k-mesh for the density of states): 24 s on 16 vCPUs (AMD EPYC).", "Together these used 23 vCPU-minutes."]}}